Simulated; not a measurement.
{"formula": "CdZnSe2", "space_group": "Pmn2_1", "property": "lattice thermal conductivity", "of": {"temperature_K": 300}, "method": {"name": "the phonons' Boltzmann equation with three-phonon, four-phonon and isotope scattering, and wave-like tunnelling between branches, on forces from r²SCAN+rVV10", "program": "The DFT code, phono3py 4.13 and FourPhonon 1.3, with our own scripts for the force constants", "known_error": "In our test of r²SCAN near 300 K on 44 crystals that are bonded in three dimensions, it lay typically 13% above single crystals' measured values and 50% above polycrystals', and one in ten was off by a factor of 2."}, "notes": ["Cd and Zn are ordered here on sites with like surroundings, over which a real sample may mix them at random. The conductivity is the ordered model's. Scattering by disorder is left out, so the disordered alloy's may be several times lower, above all where it mixes unlike masses.", "The conductivity is a mean over directions, for the perfect lattice as it is at 0 K, whether or not that survives to this temperature.", "The force constants were fitted to the forces in 178 randomly displaced supercells, with Born charges found by perturbation theory with r²SCAN.", "The strongest bonds set the cubic forces' share, which says little of a loosely held atom.", "The carriers' medians are weighted by the heat that each mode carries, and that of the free path needn't be the product of the other two. These medians follow whichever modes still carry the heat, so more scattering can raise them.", "Branches are counted from the lowest at each wavevector.", "The phonons' mesh has 1,377 wavevectors, and a listed mode's share of the heat is that of all its equivalent wavevectors together. The modes nearest Γ also stand for the longer waves that the mesh misses, so their shares, and those of the lowest frequencies, depend on the mesh. The four-phonon rates are sampled at random, so the lifetime and share of a mode that is scattered mostly that way can be far off.", "Tunnelling between branches is in the conductivity, and is left out of the shares of the heat and of the medians.", "The grains' walls are taken to scatter every phonon. The values by axis within one grain have the bulk crystal's tunnelling.", "An element's sites are numbered in the order in which the structure lists them.", "Wavevectors q are in the reciprocal axes of the conventional cell.", "The remaining notes are on the crystal's structure and ground state.", "The gap in r²SCAN+rVV10 is typically 20 to 30% too narrow, by our tests."], "structure": {"cell": {"a": 4.119, "b": 7.26, "c": 6.751}, "sites": [["Cd", "2a", 0, 0.0935, 0], ["Zn", "2a", 0, 0.4228, 0.4973], ["Se", "2a", 0, 0.1042, 0.6106], ["Se", "2a", 0, 0.4351, 0.1325]], "relaxed_in": "r²SCAN+rVV10", "starting_structure": "a calculated one from the Alexandria database"}, "values": {"conductivity_W_per_m_K": 4.6, "conductivity_by_axis_W_per_m_K": {"a": 5.4, "b": 4.1, "c": 4.4}, "isotopically_pure_conductivity_W_per_m_K": 4.7, "conductivity_in_100_nm_grains_W_per_m_K": 2.7, "conductivity_by_axis_within_one_100_nm_grain_W_per_m_K": {"a": 3.2, "b": 2.4, "c": 2.5}, "frequency_below_which_heat_is_carried_in_100_nm_grains_cm-1": {"50%": 48, "90%": 109}, "percent_of_heat_by_the_lowest_three_branches_in_100_nm_grains": 46, "lattice_thermal_diffusivity_mm2_per_s": 2.9, "isochoric_heat_capacity_MJ_per_m3_K": 1.57, "heat_carriers": {"median_free_path_nm": 60, "median_speed_km_per_s": 1.7, "median_lifetime_ps": 39, "percent_of_heat_capacity_that_carries_half_the_heat": 1.1}, "frequency_below_which_heat_is_carried_cm-1": {"50%": 31, "90%": 94}, "percent_of_heat_by_frequency_cm-1": {"0 to 20": 25, "20 to 40": 36, "40 to 60": 15, "60 to 80": 10, "80 to 100": 6, "100 to 120": 4, "over 120": 3}, "percent_of_heat_by_branch": {"1": 22, "2": 26, "3": 18, "4": 4, "5": 5, "6": 4, "7 to 24": 23}, "modes_that_carry_the_most_heat": [{"branch": 3, "at": "q = (1/17, 0, 0)", "equivalent_wavevectors": 2, "frequency_cm-1": 19, "speed_km_per_s": 3.8, "lifetime_ps": 170, "percent_of_heat": 2.7}, {"branch": 3, "at": "q = (0, 1/9, 0)", "equivalent_wavevectors": 2, "frequency_cm-1": 20, "speed_km_per_s": 3.9, "lifetime_ps": 130, "percent_of_heat": 2.5}, {"branch": 3, "at": "q = (1/17, 1/9, 0)", "equivalent_wavevectors": 4, "frequency_cm-1": 27, "speed_km_per_s": 3.7, "lifetime_ps": 76, "percent_of_heat": 2.2}, {"branch": 3, "at": "q = (0, 0, 1/9)", "equivalent_wavevectors": 2, "frequency_cm-1": 24, "speed_km_per_s": 4.1, "lifetime_ps": 91, "percent_of_heat": 2.1}, {"branch": 2, "at": "q = (1/17, 0, 0)", "equivalent_wavevectors": 2, "frequency_cm-1": 9, "speed_km_per_s": 1.9, "lifetime_ps": 470, "percent_of_heat": 1.8}, {"branch": 3, "at": "q = (1/17, 0, 1/9)", "equivalent_wavevectors": 4, "frequency_cm-1": 27, "speed_km_per_s": 3.5, "lifetime_ps": 65, "percent_of_heat": 1.7}, {"branch": 2, "at": "q = (0, 0, 1/9)", "equivalent_wavevectors": 2, "frequency_cm-1": 10, "speed_km_per_s": 1.7, "lifetime_ps": 380, "percent_of_heat": 1.6}, {"branch": 2, "at": "q = (1/17, 1/9, 1/9)", "equivalent_wavevectors": 8, "frequency_cm-1": 17, "speed_km_per_s": 2.0, "lifetime_ps": 100, "percent_of_heat": 1.6}], "heat_capacity_weighted_anharmonic_linewidth_percent_of_frequency": 2.0, "cubic_forces_at_classical_thermal_displacements_percent_of_harmonic": 22, "four_phonon_percent_of_heat_carrying_phonons_scattering": 21, "tunnelling_percent_of_conductivity": 2}, "ground_state": {"method": "r²SCAN+rVV10", "program": "dft", "energy_above_hull_meV_per_atom": 17, "magnetic_order": "none"}, "notes_on_the_results": {"notes": ["The conductivity would be 32% higher without four-phonon scattering, and 2% lower in the relaxation-time approximation.", "Our own correction for the longest sound waves, which phono3py's mesh samples poorly, gives 12% of the conductivity.", "Tunnelling isn't calculated again for the mean values without four-phonon scattering, with one isotope of each element and in grains, but is held at 0.10 W/(m K).", "By the fitted force constants, the lowest optical mode at Γ is 33 cm⁻¹, moving the atoms mostly along a, with 64% of its kinetic energy on Cd and 35% on Se (32% on Se1); and the lowest mode of the waves that double the cell, at q = (0, 1/2, 0), is 29 cm⁻¹, moving the atoms mostly along a, with 62% of its kinetic energy on Cd and 37% on Se (36% on Se1). Under 40 cm⁻¹ the fit can be off by tens of cm⁻¹, and can hide a weak instability.", "A separate calculation of its harmonic spectrum, by frozen waves, found no imaginary mode at its own wavevectors.", "The remaining notes are on the crystal's structure and ground state.", "Another structure of this formula, one built by analogy in space group I-42d, lies 13 meV per atom below the crystal."]}, "run_times": {"this_property": ["Drawing of randomly displaced supercells: 1 s on 4 vCPUs (Intel Xeon).", "r²SCAN+rVV10 single point, 138 runs: from 7 s (32 atoms, 2×2×2 k-mesh) to 36 s (40 atoms, 3×3×3 k-mesh) on 16 vCPUs, summing to 33 min.", "r²SCAN+rVV10 single point, 44 runs: from 19 s (24 atoms, 2×2×2 k-mesh) to 33 s (24 atoms, 12 k-points) on 4 vCPUs (AMD EPYC), summing to 20 min.", "r²SCAN DFPT permittivity and Born charges with their ground state (8 atoms, 128 k-points, further k-points of its own for the field's response): 1.7 min on 16 vCPUs (AMD EPYC).", "phono3py and FourPhonon, phonon Boltzmann transport with three-phonon scattering and randomly sampled four-phonon processes, after a fit of force constants to given forces (8 atoms, 1,377 three-phonon q-points): 4.0 min on 16 vCPUs (AMD EPYC).", "Together these used 12 vCPU-hours."]}}